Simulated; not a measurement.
{"formula": "Ag2ScSn3Te6", "space_group": "C2/m", "property": "electric field gradients and quadrupole couplings", "method": {"name": "r²SCAN+rVV10", "program": "dft", "known_error": "In our tests on 74 crystals, 83 quadrupole couplings of various elements lay typically 10% from the measured ones, and within 25% four times in five, though small ones can be far off."}, "notes": ["The gradients are for atoms at rest. Vzz is the tensor's principal value of largest size. A coupling is the size of eQVzz/h, for the isotope's tabulated quadrupole moment Q (Stone, IAEA, INDC(NDS)-0833, 2021). A site's number counts its element's sites in the structure's order.", "Spin–orbit coupling is left out, which can move the gradients at and beside Sn and Te. In our tests it moved some heavy elements' by next to nothing, and Bi's in Bi₂Se₃ by over half."], "structure": {"cell": {"a": 7.477, "b": 12.966, "c": 7.481, "beta": 109.53}, "sites": [["Ag", "4g", 0, 0.3295, 0], ["Sc", "2a", 0, 0, 0], ["Sn", "2d", 0, 0.5, 0.5], ["Sn", "4h", 0, 0.1612, 0.5], ["Te", "4i", 0.2491, 0, 0.7633], ["Te", "8j", 0.2414, 0.1623, 0.2316]], "relaxed_in": "r²SCAN+rVV10", "starting_structure": "a calculated one from the Alexandria database"}, "values": {"sites": {"Ag": {"Vzz_1e21_V_per_m2": -0.96, "asymmetry": 0.51}, "Sc": {"Vzz_1e21_V_per_m2": 1.11, "asymmetry": 0.04, "Vzz_axis": "towards a neighbouring Te", "isotope": "45Sc", "quadrupole_coupling_size_MHz": 5.89, "highest_NQR_line_MHz": 1.26}, "Sn1": {"Vzz_1e21_V_per_m2": 8.79, "asymmetry": 0.25}, "Sn2": {"Vzz_1e21_V_per_m2": -2.64, "asymmetry": 0.18}, "Te1": {"Vzz_1e21_V_per_m2": -10.4, "asymmetry": 0.2}, "Te2": {"Vzz_1e21_V_per_m2": -13.2, "asymmetry": 0.4}}}, "ground_state": {"method": "r²SCAN+rVV10", "program": "dft", "energy_above_hull_meV_per_atom": 38, "magnetic_order": "none"}, "notes_on_the_results": {"notes": ["At Ag, Sn1, Sn2, Te1 and Te2, a coarser mesh of k-points may change the gradient by up to a quarter, or by 0.04 × 10²¹ V/m² where it is small."]}, "run_times": {"this_property": ["r²SCAN+rVV10 single point with electric field gradients, 2 runs (12 atoms): 19 s (288 k-points) and 32 s (576 k-points) on 16 vCPUs (AMD EPYC)."]}}